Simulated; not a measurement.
{"formula": "Ti2Si", "space_group": "P6_3/mmc", "property": "magnetic ground state among collinear orders", "method": {"name": "r²SCAN", "program": "dft", "known_error": "On metals with no moment on V to Ni or in an f shell in our tests, it told rightly whether a magnet has a net moment or is an antiferromagnet in 4 of 7, gave moments to 7 of 18 that have no magnetic order, and made weak magnets' moments several times too large. Its competing phases and elements may have used any of our builds. Put on one zero, their energies agreed within 0.13 meV per atom in nine of ten, but about one magnetic run in fifty ended in another state."}, "notes": ["The moments are spins alone, and a site's is that within a sphere whose radius is about 0.4 of its atom's shortest bond.", "A label such as Ti1 counts that element's sites, in the structure's order."], "caution": "Some of these results are doubtful; see the notes after them.", "structure": {"cell": {"a": 4.424, "c": 5.297}, "sites": [["Ti", "2a", 0, 0, 0], ["Ti", "2c", "1/3", "2/3", 0.25], ["Si", "2d", "1/3", "2/3", 0.75]], "relaxed_in": "r²SCAN", "starting_structure": "a calculated one from the Alexandria database"}, "values": {"magnetic_order": "antiferromagnetic", "kind_of_order_is_decided_in_this_method": false, "net_moment_μB_per_formula_unit": 0.0, "site_moments_μB": {"Ti1": [0.27, -0.27], "Ti2": [0.22, -0.22, 0.0]}, "list_of_orders": [{"order": "the ground state's order (spins opposed in half of the Ti1–Ti1 pairs at 2.65 Å)", "energy_meV_per_magnetic_atom": -3.3}, {"order": "no moments", "energy_meV_per_magnetic_atom": 0}]}, "ground_state": {"method": "r²SCAN", "program": "dft", "energy_above_hull_meV_per_atom": 57}, "notes_on_the_results": {"notes": ["By their coarse meshes of k-points, the list's energies can be several meV off.", "The crystal lies 57 meV per atom above another structure of this formula, one built by analogy with a form of Hf₂Si, in space group I4/mcm.", "The magnetic order is undecided, since the lowest states are too close to rank with confidence. The values are for one of them. Spins are opposed in half of the Ti1–Ti1 pairs at 2.65 Å and in all of the Ti1–Ti2 pairs at 2.88 Å. The spins form alternating (001) layers, 1.3 to 2.6 Å apart. Only some starts reach its moments, and DFT often gives such a metal moments that the real one lacks, so this one's may not be real.", "This is the lowest state found from eight collinear starts. The list's distances and energies, per magnetic atom, are from rougher runs with fewer k-points, on the structure relaxed from parallel spins. With the full k-points, and relaxed only where that promised a gain, this state lies 2.2 meV per magnetic atom below the state without moments. Relaxing this order promised next to no gain, so its structure is the one to which the parallel start relaxed. The atoms that count as magnetic here are 3/4 of the Ti."]}}